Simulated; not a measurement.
{"formula": "KCu(SO4)2", "space_group": "P-1", "property": "Bader charges", "method": {"name": "r²SCAN, with Bader's analysis of the density", "program": "our DFT code", "known_error": "In our tests on over 100 crystals, our DFT code's and VASP's mean charges of an element differed by 0.01 e in the median, and by about 0.3 e at most, in perchlorates, where our DFT code's match a calculation with all the electrons."}, "notes": ["Sites are numbered by element in the order of the structure's list, and are given only where an element's atoms differ by 0.05 e or more.", "A Bader charge is not an oxidation state: in a salt it's usually smaller, and in an alloy it also counts how the atoms share the space.", "Our own script averages the atoms' charges, and gives any maximum of the density on a bond between two like atoms of a non-metal or metalloid to those atoms.", "The remaining notes are on the crystal's structure and ground state.", "In our tests on oxides and fluorides of Cu or Ag that is beyond divalent, the gap in r²SCAN was typically 45 to 65% narrower than HSE06's, which may itself be too wide."], "structure": {"cell": {"a": 4.354, "b": 4.973, "c": 8.186, "alpha": 78.26, "beta": 85.47, "gamma": 68.83}, "sites": [["K", "1a", 0, 0, 0], ["Cu", "1b", 0, 0, 0.5], ["S", "2i", 0.3992, 0.3545, 0.2877], ["O", "2i", 0.2019, 0.272, 0.436], ["O", "2i", 0.2492, 0.866, 0.6933], ["O", "2i", 0.2921, 0.3297, 0.13], ["O", "2i", 0.3863, 0.6465, 0.2973]], "relaxed_in": "r²SCAN", "starting_structure": "a calculated one from the Alexandria database"}, "values": {"mean_charges_e": {"K": 0.91, "Cu": 1.41, "S": 4.06, "O": -1.3}, "charges_of_unlike_sites_e": {"O1": -1.25, "O2": -1.25, "O3": -1.37, "O4": -1.36}, "mean_basin_volumes_Å3": {"K": 20.1, "Cu": 9.4, "S": 3.6, "O": 15.5}}, "ground_state": {"method": "r²SCAN", "program": "our DFT code", "energy_above_hull_meV_per_atom": 35, "magnetic_order": "none"}, "run_times": {"this_property": ["Our DFT code, r²SCAN single point with Bader charges (12 atoms, 252 k-points): 14 s on 16 vCPUs (Intel Xeon)."]}}